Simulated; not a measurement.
{"formula": "Rb3MnSc3S8", "space_group": "R-3m", "property": "refractive index and optical absorption", "method": {"name": "r²SCAN+rVV10 by independent particles, moved to HSE06's gap, without excitons, local fields, phonons or spin–orbit coupling", "program": "dft", "known_error": "We have no test on magnets, and in our tests on 54 other crystals with direct gaps over 1.2 eV, it missed the refractive index measured below the gap by 3% on average."}, "notes": ["In a magnet one shift for all transitions is crude, and those within an ion's own shell, which colour many such crystals, are missing.", "The onsets share the error of HSE06's gap. In our tests on 44 magnetic insulators of 3d metals, HSE06 missed the measured gap, mostly an edge of absorption, by 0.7 eV on average, and was usually too wide.", "The remaining notes are on the crystal's structure and ground state.", "Without a U, the gap in r²SCAN+rVV10 of a compound with moments on an open d shell can be several times too narrow.", "r²SCAN+rVV10 can choose the wrong magnetic order, or give one to a crystal that really has none."], "caution": "Some of these results are doubtful; see the notes after them.", "values": {"refractive_index_at_long_wavelengths": 2.49, "electronic_permittivity": 6.22, "refractive_index_at_589_nm": 2.65, "refractive_index_at_589_nm_by_polarisation": {"across c": 2.74, "along c": 2.47}, "birefringence_at_long_wavelengths": 0.304, "birefringence_at_589_nm": 0.398, "abbe_number": null, "onset_of_direct_absorption_at_1_per_μm_eV": 1.52, "onset_above_band_gap_eV": 0.44, "onset_of_direct_absorption_at_10_per_μm_eV": 2.86, "direct_absorption_at_589_nm_per_μm": 7.8, "efficiency_of_an_ideal_solar_cell_0.5_μm_thick_by_direct_absorption_percent": 24.0}, "structure": {"cell": {"a": 7.427, "c": 23.107}, "sites": [["Rb", "9d", 0.5, 0, 0.5], ["Mn", "3a", 0, 0, 0], ["Sc", "9e", 0.5, 0, 0], ["S", "6c", 0, 0, 0.2719], ["S", "18h", 0.1567, 0.8433, 0.0584]], "relaxed_in": "r²SCAN+rVV10", "starting_structure": "a calculated one from the Alexandria database"}, "ground_state": {"method": "r²SCAN+rVV10", "program": "dft", "energy_above_hull_meV_per_atom": 34, "magnetic_order": "antiferromagnetic"}, "notes_on_the_results": {"notes": ["Every transition is moved up by 0.41 eV, which makes the least direct gap 1.18 eV, as in HSE06. The band gap in HSE06 is 1.09 eV, and without phonons nothing is absorbed between the two.", "The transition across r²SCAN+rVV10's least direct gap is weak: its Kane energy 2|p|²/m is 0.05 eV, as a mean over polarisations (0.07 across c and 0.01 along c). That is summed over the 2 transitions within about 0.03 eV of the lowest. The first transition at that point whose mean Kane energy is 1 eV or more lies 1.69 eV higher.", "Direct absorption that is under 1 per μm, but can still matter in a thick piece, begins at the least direct gap of 1.18 eV.", "Some polarisation reaches 1 per μm at 1.28 eV, and at 1.72 eV all of them do, a spread of 0.44 eV. By axis, it is first reached at 1.31 eV across c and 1.64 eV along c.", "Up to 8 eV, the mean ε₂, smoothed by 0.1 eV, has peaks of 2.3 at 1.8 eV, 5.7 at 3.4 eV, 5.5 at 4.5 eV and 6.9 at 5.6 eV.", "Light of 589 nm lies above the direct gap, so the index there is the real part of a complex one, which we haven't tested and which can change fast with the wavelength. The mean index doesn't rise from 656 nm to 486, where it is 2.66 and 2.65, so it has no Abbe number.", "The mean indices, the absorption, its onsets and the efficiency are from n and k averaged over the three principal polarisations, whose permittivities are the eigenvalues of the complex tensor. The electronic permittivity is the mean of those eigenvalues in the static limit, and so needn't be the mean index squared. At 589 nm the three polarisations have indices of 2.46, 2.62 and 2.85, and coefficients 4πk/λ of 2.6, 9.5 and 11 per μm. The calculated state has less symmetry than the space group, so the principal polarisations aren't those that the space group singles out, and this spectrum is that of one domain. A figure across c is from ε averaged over that plane. The onsets that are given for single polarisations are for linear ones, which needn't be these. Where the polarisations differ much, a real film or powder can be far from their mean, depending on its grains' size and orientation.", "Sunlight (AM1.5G) offers 44.5 mA/cm² above the band gap of 1.09 eV, of which a film 500 nm thick on a mirror, with no reflection at its front, absorbs 33.1 by direct transitions. With only the radiative loss of a perfect absorber with that gap, a film's efficiency would be 24.0%.", "The order of its spins splits polarisations that the given structure makes alike, so the spread of the onsets is unsure, and the birefringence may owe something to that order."]}, "run_times": {"this_property": ["HSE06 single point with band energies, 2 runs (30 atoms, 12 k-points, bands at 6 k-points, spin-polarised): 1.9 to 2.4 min each on 32 vCPUs (Intel Xeon).", "PBEsol+U single point, 6 runs (30 atoms, 6 k-points, spin-polarised): 34 to 68 s each on 4 vCPUs (Intel Xeon), summing to 4.6 min.", "PBEsol+U search for the lowest filling of the orbitals (30 atoms, 6 k-points, spin-polarised, light settings): 35 s on 4 vCPUs (Intel Xeon).", "r²SCAN+rVV10 single point with independent-particle optics (30 atoms, 64 k-points, 297 bands, k·p interpolation between the k-points, spin-polarised): 4.8 min on 16 vCPUs (Intel Xeon).", "r²SCAN+rVV10 single point with independent-particle optics (30 atoms, 64 k-points, 1 k-point for the optics, 84 empty bands, spin-polarised): 2.0 min on 16 vCPUs (Intel Xeon).", "Together these used 4.5 vCPU-hours."]}}